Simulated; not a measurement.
{"formula": "Cs3ScF6", "space_group": "P4/mnc", "property": "effective masses", "method": {"name": "r²SCAN without spin–orbit coupling or phonons, as the bare bands' conductivity masses, averaged over each edge's carriers at 300 K", "program": "The DFT code and BoltzTraP2 26.3.1", "known_error": "We have no test on bands as narrow as its holes', whose masses depend strongly on the functional, and whose real carriers often hop as small polarons, while in our tests the electrons' masses of 12 semiconductors were 8% off HSE06's."}, "notes": ["A carrier's mass is the harmonic mean over directions.", "The distance to the next band is the least at one k-point, among the states within 0.1 eV of the edge.", "Coordinates of k are in the reciprocal axes of the conventional cell.", "The remaining notes are on the crystal's structure and ground state.", "The gap of a halide in r²SCAN is typically 25 to 35% too narrow, by our tests."], "values": {"electron_mass_mₑ": 0.49, "electron_masses_by_direction_mₑ": {"in the ab plane": 0.46, "along c": 0.55}, "electron_density_of_states_mass_mₑ": 0.48, "effective_density_of_conduction_states_at_300_K_per_cm3": 8.4e+18, "conduction_bottom_at": "Γ", "distance_to_the_next_conduction_band_eV": 0.44, "hole_mass_mₑ": 10, "hole_masses_by_direction_mₑ": {"in the ab plane": 7.2, "along c": 48}, "hole_density_of_states_mass_mₑ": 19, "effective_density_of_valence_states_at_300_K_per_cm3": 2e+21, "valence_top_at": "near k = (0.4, 0, 0)", "distance_to_the_next_valence_band_eV": 0.0}, "structure": {"cell": {"a": 6.682, "c": 9.826}, "sites": [["Cs", "2a", 0, 0, 0], ["Cs", "4d", 0, 0.5, 0.25], ["Sc", "2b", 0, 0, 0.5], ["F", "4e", 0, 0, 0.2931], ["F", "8h", 0.2295, 0.3648, 0]], "relaxed_in": "r²SCAN", "starting_structure": "a calculated one from the Materials Project"}, "ground_state": {"method": "r²SCAN", "program": "dft", "energy_above_hull_meV_per_atom": 0, "magnetic_order": "none"}, "run_times": {"this_property": ["r²SCAN single point with band energies, 3 runs (20 atoms, 36 k-points): from 16 s (bands at 1 k-point) to 37 s (bands at 19 k-points) on 4 vCPUs (Intel Xeon), summing to 77 s.", "r²SCAN single point with band energies, 4 runs (20 atoms, 36 k-points): from 15 s (bands at 129 k-points) to 33 s (bands at 320 k-points) on 16 vCPUs, summing to 88 s.", "BoltzTraP2, band interpolation and Boltzmann transport (20 atoms, 19 bands, 248 irreducible k-points): 9 s on 4 vCPUs (AMD EPYC).", "Together these used 29 vCPU-minutes."]}}